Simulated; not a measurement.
{"formula": "Ni9InAl2", "space_group": "P4/mmm", "property": "magnetocrystalline anisotropy and orbital moments", "method": {"name": "r²SCAN with spin–orbit coupling, in the projected form, by second variation, summed by tetrahedra, without the spins' canting", "program": "dft", "known_error": "On 20 ferromagnetic metals in our tests, given their measured structures and orders, it had the measured easy direction for 16 and the anisotropy constant within a factor of two for 10, but another order can reverse its sign. r²SCAN has no unique form for spins that can tilt. On 60 random magnets with small cells, in the DFT code but with smearing, older PAW data and coarser k-meshes, the spin–orbit part in its multicollinear form, which we trust less, differed from the projected form's by a median of 21%, and had the other sign for 6."}, "notes": ["The anisotropy is for 0 K, and includes the dipolar energy. We haven't tested the orbital moments against measurements.", "An element's sites are numbered as they come in the structure."], "caution": "Some of these results are doubtful; see the notes after them.", "values": {"anisotropy_constant_MJ_per_m3": 0.03, "anisotropy_energy_meV_per_magnetic_atom": 0.0029, "easy_axis": "c", "direction_is_clear_of_the_k_point_error": false, "spin_magnetisation_T": 0.23, "orbital_moments_μB": {"spins along c": {"Ni1": 0.012, "Ni2": 0.023, "Ni3": 0.022, "Ni4": 0.023}, "spins along a": {"Ni1": 0.018, "Ni2": 0.019, "Ni3": 0.025, "Ni4": 0.021}}}, "structure": {"cell": {"a": 3.591, "c": 10.722}, "sites": [["Ni", "1a", 0, 0, 0], ["Ni", "2e", 0, 0.5, 0.5], ["Ni", "2g", 0, 0, 0.3391], ["Ni", "4i", 0, 0.5, 0.1799], ["In", "1c", 0.5, 0.5, 0], ["Al", "2h", 0.5, 0.5, 0.3391]], "relaxed_in": "r²SCAN", "starting_structure": "a calculated one from the Alexandria database"}, "ground_state": {"method": "r²SCAN", "program": "dft", "energy_above_hull_meV_per_atom": 30, "magnetic_order": "ferromagnetic"}, "notes_on_the_results": {"notes": ["Spin–orbit coupling is added to the collinear state by second variation. In r²SCAN the spin moments within atomic spheres are Ni1 0.25, Ni2 0.38, Ni3 0.43, Ni4 0.36, Al −0.03 μB.", "The easy axis comes out as c. Spins at right angles to it, along a, cost 0.0029 meV per magnetic atom more, so K = 0.0301 MJ/m³, to within about 0.0303 from the k-points and how they are summed. K is too near its error, so which direction is easier isn't settled.", "In meV per magnetic atom, the energy along a less that along c is made of +0.0024 from spin–orbit coupling in second variation with smearing, +0.0005 from removing the smearing and +0.0000 from the dipolar fields between the atoms (without a sample's shape). Half the change in each element's spin–orbit energy is Ni +0.0026, In −0.0002, Al +0.0000. That splits what two elements cause together equally between them, and would add up to the first part if second order were exact.", "Orbital moments are means over a site's atoms, projected on orthogonalised (Löwdin) atomic orbitals, in second variation, and positive where parallel to the atom's spin.", "The anisotropy field 2|K|/M would be 0.325 T and the hardness 0.84, but no field, magnetic hardness or energy product is given as a value, since K's sign isn't settled.", "The dipolar part is summed over the spin density of the run without spin–orbit coupling. It leaves out each atom's field on itself, taking an atom to be all the points that lie nearest to it.", "In its projected form, r²SCAN sees the spin density only along the direction that is being tested, so a tilt of the spins away from that direction has no exchange field. Symmetry lets the spins cant when they lie along some of these directions. The projected form leaves out the energy of that canting, which can exceed the whole anisotropy, and reverse its sign.", "The finest k-mesh has 2,304 points. The directions' energies are summed on it by tetrahedra, which have no smearing but converge more slowly with the k-mesh. The density, the spin and orbital moments and the elements' shares have a Gaussian smearing of 0.1 eV. The PAW data and the cutoff, of 528 eV, are the defaults of the DFT code.", "The remaining notes are on the crystal's structure and ground state.", "DFT often gives a metal weak moments that the real one lacks, so this one's may not be real."]}, "run_times": {"this_property": ["r²SCAN single point (12 atoms, 288 k-points, spin-polarised): 51 s on 4 vCPUs (Intel Xeon).", "NumPy and SciPy, dipolar sum over the spin density: 12 s on 4 vCPUs (Intel Xeon).", "r²SCAN single point with force-theorem magnetic anisotropy, continued from the converged state (12 atoms, 288 k-points, 2,304-point k-mesh for the non-self-consistent bands, spin-polarised): 8.6 min on 4 vCPUs (Intel Xeon).", "Together these used 39 vCPU-minutes."]}}